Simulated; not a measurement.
{"formula": "Mg4In4Sn", "space_group": "I4/mmm", "property": "relaxed structure and formation energy", "method": {"name": "r²SCAN", "program": "dft", "known_error": "On alloys and other crystals with few anions or none in our tests, it missed measured formation enthalpies by 0.05 eV per atom and volumes by 1.5% on average. Its competing phases and elements may have used any of our builds. Put on one zero, their energies agreed within 0.13 meV per atom in nine of ten, but about one magnetic run in fifty ended in another state."}, "notes": ["A learned potential took the relaxation's first steps, and DFT finished it. No distortion of lower symmetry was looked for, except any that an order of spins or orbitals brings, so the crystal may be unstable against one.", "The values with spin–orbit coupling rest on a further run, with no atom moved. All the others leave it out.", "The hull is built from a list of measured and predicted phases of these elements, in the same method. Most of those were relaxed by a learned potential and then loosely by DFT, which in a few left the potential's cell as it was.", "The states at the Fermi level are averaged over about 0.1 eV.", "The formation energy is relative to hcp Mg, tetragonal In and grey Sn.", "Our list of phases has no other structure of this formula, so none was compared.", "r²SCAN puts grey tin, the reference for Sn, about 0.1 eV per atom too far below white tin, the metal (against the real difference in Mehl et al., arXiv:2010.07168). So a metal's formation energy can be about 0.1 eV too high for each Sn atom, as our fit to measured intermetallics also finds, with a wide scatter. That changes its energy above the hull only where elemental Sn is a competing phase."], "structure": {"cell": {"a": 9.784, "c": 4.425}, "sites": [["Mg", "8h", 0.3343, 0.3343, 0], ["In", "8i", 0.3291, 0, 0], ["Sn", "2a", 0, 0, 0]], "relaxed_in": "r²SCAN", "before_relaxation": {"source": "a calculated one from the Alexandria database", "space_group": "I4/mmm", "cell": {"a": 9.926, "c": 4.422}, "sites": [["Mg", "8h", 0.3338, 0.3338, 0], ["In", "8i", 0.3265, 0, 0], ["Sn", "2a", 0, 0, 0]]}}, "values": {"formation_energy_eV_per_atom": -0.079, "energy_above_hull_meV_per_atom": 78, "cohesive_energy_eV_per_atom": 2.27, "band_gap_eV": 0.0, "states_at_fermi_level_per_eV_per_atom": 0.36, "unenhanced_sommerfeld_coefficient_mJ_per_K2_per_mol_of_atoms": 0.86, "density_g_per_cm3": 5.29, "volume_Å3_per_atom": 23.53, "magnetic_order": "none", "formation_energy_with_spin_orbit_eV_per_atom": -0.08, "band_gap_with_spin_orbit_eV": 0.0, "states_at_fermi_level_with_spin_orbit_per_eV_per_atom": 0.37, "dimensions_of_bonding": 3, "is_polar": false, "nearest_neighbours_Å": {"Mg–In": 3.17, "Mg–Sn": 3.19}, "neighbours": {"Mg": "6 In (4 at 3.17 and 2 at 3.27 Å), 2 Sn at 3.19 Å and 4 Mg (2 at 3.21 and 2 at 3.24 Å) [cuboctahedron]", "In": "6 Mg (4 at 3.17 and 2 at 3.27 Å), 1 Sn at 3.22 Å and 5 In (4 at 3.24 and 1 at 3.34 Å) [cuboctahedron]", "Sn": "8 Mg at 3.19 Å and 4 In at 3.22 Å [cuboctahedron]"}, "lowest_mixture_of_other_formulas": [{"formula": "Mg2In5", "space_group": "P4/mbm", "share_of_atoms": 0.444, "formation_energy_eV_per_atom": -0.096, "structure_is_by_analogy": true}, {"formula": "Mg2Sn", "space_group": "Fm-3m", "share_of_atoms": 0.333, "formation_energy_eV_per_atom": -0.26, "structure_is_from": "the Materials Project"}, {"formula": "Mg3In4", "space_group": "Cmmm", "share_of_atoms": 0.222, "formation_energy_eV_per_atom": -0.123, "structure_is_by_analogy": true}], "energy_above_that_mixture_meV_per_atom": 78}, "notes_on_the_results": {"notes": ["The relaxed crystal is itself among the listed phases, one from Alexandria.", "No moments survive from a start with parallel spins."]}, "run_times": {"relaxation_and_ground_state": ["The learned potential PET-MAD, first guess at the structure, which DFT may not use (9 atoms): 11 s on 4 vCPUs (Intel Xeon).", "r²SCAN single point, 4 runs (9 atoms): from 8 s (160 k-points, light settings) to 17 s (648 k-points) on 4 vCPUs (AMD EPYC), summing to 50 s.", "r²SCAN relaxation (9 atoms, 180 k-points, 5 steps): 17 s on 4 vCPUs (AMD EPYC).", "r²SCAN single point with band energies (9 atoms, 192 k-points, bands at 129 k-points): 11 s on 16 vCPUs (AMD EPYC).", "r²SCAN single point with density of states (9 atoms, 81 k-points, 648-point k-mesh for the density of states): 16 s on 4 vCPUs (AMD EPYC).", "r²SCAN+SOC single point with density of states (9 atoms, 81 k-points, 648-point k-mesh for the density of states): 14 s on 16 vCPUs (AMD EPYC).", "Together these used 13 vCPU-minutes."]}}